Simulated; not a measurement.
{"formula": "Na2BiAsTe4", "space_group": "P2/m", "property": "spin–orbit splittings at the band edges", "method": {"name": "r²SCAN with spin–orbit coupling", "program": "dft", "known_error": "In our tests on 11 semiconductors with no atom heavier than tellurium, r²SCAN's split-off energies were typically 5% under the measured ones (in Carrier and Wei, arXiv:cond-mat/0403409), while its gaps are usually too narrow, and its spin splittings have had only one test against measurement (Sakano et al., arXiv:1205.3005)."}, "notes": ["The bands, and so the gap, were made self-consistent with spin–orbit coupling, with no atom moved.", "The crystal has an inversion, which with time reversal keeps every level twofold, so no band's spins are split.", "Coordinates of k are in the reciprocal axes of the conventional cell.", "The remaining notes are on the crystal's structure and ground state.", "Without spin–orbit coupling, the gap in r²SCAN+rVV10 of a compound of Pb, Bi or Po can be far wider than the real one, as it is in PbTe and Bi₂Te₃.", "With spin–orbit coupling a gap in r²SCAN+rVV10 is usually too narrow, so it needn't be nearer the real one than the gap without."], "caution": "Some of these results are doubtful; see the notes after them.", "structure": {"cell": {"a": 7.52, "b": 4.314, "c": 7.888, "beta": 108.33}, "sites": [["Na", "1a", 0, 0, 0], ["Na", "1e", 0.5, 0.5, 0], ["Bi", "1f", 0, 0.5, 0.5], ["As", "1g", 0.5, 0, 0.5], ["Te", "2m", 0.2628, 0, 0.7333], ["Te", "2n", 0.2768, 0.5, 0.2778]], "relaxed_in": "r²SCAN+rVV10", "starting_structure": "a calculated one from the Alexandria database"}, "values": {"r²SCAN_gap_without_the_coupling_eV": 0.95, "r²SCAN_gap_with_the_coupling_eV": 0.74, "valence_top_at": "near k = (0.27, 0, 0.31)", "conduction_bottom_at": "zone-boundary point k = (0, 0, 0.5)", "valence_spin_splitting_meV": 0, "valence_spin_splitting_coefficient_α_eV_Å": 0, "conduction_spin_splitting_meV": 0, "conduction_spin_splitting_coefficient_α_eV_Å": 0}, "ground_state": {"method": "r²SCAN+rVV10", "program": "dft", "energy_above_hull_meV_per_atom": 38, "magnetic_order": "none"}, "notes_on_the_results": {"notes": ["In so narrow a gap the coupling may have inverted the bands, which this calculation doesn't check.", "Without the coupling, neither edge is a threefold level that lies clear of the other bands, so no split-off energy is given."]}, "run_times": {"this_property": ["r²SCAN single point, 2 runs (8 atoms): 8 s (36 k-points) and 20 s (168 k-points) on 4 vCPUs (Intel Xeon).", "r²SCAN single point with band energies, 4 runs (8 atoms, 36 k-points): from 10 s (bands at 17 k-points) to 24 s (bands at 110 k-points) on 4 vCPUs (Intel Xeon), summing to 63 s.", "r²SCAN+SOC single point with band energies (8 atoms, 36 k-points, with a search for the band edges over many further k-points): 9 s on 16 vCPUs (Intel Xeon).", "Together these used 8.5 vCPU-minutes."]}}